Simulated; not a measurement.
{"formula": "BaPd3Sb", "space_group": "Imma", "property": "relaxed structure and formation energy", "method": {"name": "r²SCAN", "program": "dft", "known_error": "On compounds other than oxides and halides in our tests, it missed measured formation enthalpies by 0.06 eV per atom and volumes by 1.6% on average. Its competing phases and elements may have used any of our builds. Put on one zero, their energies agreed within 0.13 meV per atom in nine of ten, but about one magnetic run in fifty ended in another state."}, "notes": ["A learned potential took the relaxation's first steps, and DFT finished it. No distortion of lower symmetry was looked for, except any that an order of spins or orbitals brings, so the crystal may be unstable against one.", "The values with spin–orbit coupling rest on a further run, with no atom moved. All the others leave it out.", "The hull is built from a list of measured and predicted phases of these elements, in the same method. Most of those were relaxed by a learned potential and then loosely by DFT, which in a few left the potential's cell as it was.", "In our tests the cohesive energies of 22 transition metals missed by 0.4 eV per atom on average, and a compound carries its elements' errors in proportion.", "The states at the Fermi level are averaged over about 0.1 eV.", "A label such as Pd1 counts that element's sites, in the structure's order.", "The formation energy is relative to bcc Ba, fcc Pd (ferromagnetic in r²SCAN, unlike the real metal; the moments lower that metal by about 10 meV per Pd atom) and rhombohedral Sb."], "values": {"formation_energy_eV_per_atom": -0.699, "energy_above_hull_meV_per_atom": 41, "cohesive_energy_eV_per_atom": 4.08, "band_gap_eV": 0.0, "states_at_fermi_level_per_eV_per_atom": 0.34, "unenhanced_sommerfeld_coefficient_mJ_per_K2_per_mol_of_atoms": 0.8, "density_g_per_cm3": 7.99, "volume_Å3_per_atom": 24.05, "magnetic_order": "none", "formation_energy_with_spin_orbit_eV_per_atom": -0.694, "band_gap_with_spin_orbit_eV": 0.0, "states_at_fermi_level_with_spin_orbit_per_eV_per_atom": 0.34, "dimensions_of_bonding": 3, "is_polar": false, "nearest_neighbours_Å": {"Pd–Sb": 2.62, "Ba–Pd": 3.26}, "neighbours": {"Ba": "11 Pd at 3.26 to 3.61 Å and 4 Sb at 3.77 Å", "Pd1": "2 Sb at 2.67 Å, 4 Pd at 2.77 Å and 3 Ba (2 at 3.26 and 1 at 3.52 Å) [2 more Pd at 3.51 Å]", "Pd2": "2 Sb at 2.62 Å, 4 Pd (2 at 2.77 and 2 at 2.89 Å) and 4 Ba (2 at 3.53 and 2 at 3.61 Å)", "Sb": "6 Pd (4 at 2.62 and 2 at 2.67 Å) and 4 Ba at 3.77 Å"}, "lowest_mixture_of_other_formulas": [{"formula": "Ba2Pd9Sb3", "space_group": "C2/c", "share_of_atoms": 0.56, "formation_energy_eV_per_atom": -0.621, "structure_is_from": "Alexandria"}, {"formula": "BaPd2Sb", "space_group": "Pmmn", "share_of_atoms": 0.32, "formation_energy_eV_per_atom": -0.839, "structure_is_by_analogy": true}, {"formula": "BaPd2", "space_group": "Fd-3m", "share_of_atoms": 0.12, "formation_energy_eV_per_atom": -0.648, "structure_is_from": "the Materials Project"}], "energy_above_that_mixture_meV_per_atom": -6}, "structure": {"cell": {"a": 5.774, "b": 9.591, "c": 8.685}, "sites": [["Ba", "4e", 0, 0.25, 0.46], ["Pd", "4e", 0, 0.25, 0.8654], ["Pd", "8g", 0.25, 0.5268, 0.25], ["Sb", "4a", 0, 0, 0]], "relaxed_in": "r²SCAN", "before_relaxation": {"source": "a calculated one from the Open Quantum Materials Database", "space_group": "Imma", "cell": {"a": 5.836, "b": 9.647, "c": 8.7}, "sites": [["Ba", "4e", 0, 0.25, 0.4612], ["Pd", "4e", 0, 0.25, 0.8654], ["Pd", "8g", 0.25, 0.5261, 0.25], ["Sb", "4a", 0, 0, 0]]}}, "notes_on_the_results": {"notes": ["The crystal lies 41 meV per atom above another structure of this formula, one built by analogy with a form of BaPd₃P, in space group I4_1md. That structure has a formation energy of −0.740 eV per atom and 22.9 Å³ per atom, and is listed with 40 atoms in its primitive cell. On its own mesh of k-points, that structure's gap is zero in r²SCAN.", "The relaxed crystal is itself among the listed phases, one from OQMD.", "No lower state came from starting with parallel spins."]}, "run_times": {"relaxation_and_ground_state": ["The learned potential PET-MAD, first guess at the structure, which DFT may not use (10 atoms): 18 s on 4 vCPUs (AMD EPYC).", "r²SCAN single point, 5 runs (10 atoms): from 11 s (144 k-points, light settings) to 27 s (360 k-points) on 4 vCPUs (AMD EPYC), summing to 94 s.", "r²SCAN relaxation, 2 runs (10 atoms): 13 s (192 k-points, 5 steps) and 14 s (360 k-points, 4 steps) on 16 vCPUs (AMD EPYC).", "r²SCAN single point with band energies (10 atoms, 180 k-points, bands at 161 k-points): 18 s on 16 vCPUs (AMD EPYC).", "r²SCAN single point with density of states (10 atoms, 75 k-points, 600-point k-mesh for the density of states): 10 s on 16 vCPUs (AMD EPYC).", "r²SCAN+SOC single point with density of states (10 atoms, 75 k-points, 600-point k-mesh for the density of states): 36 s on 16 vCPUs (AMD EPYC).", "Together these used 32 vCPU-minutes."]}}